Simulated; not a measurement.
{"title": "HF splitting its H–F bond, from starts over Hf and O, on bare monoclinic HfO₂(001)", "sort": "an etchant's dissociation", "process": "chemical etching, by neutral molecules or atoms in a vacuum, with no ions, light or solvent", "equation": "the surface + HF(g) → F (on 2 Hf) + H (on 1 O)", "notation": "A star marks an atom that is bound to the rest of the solid, a dot a dangling bond, and (g) one molecule or atom in the gas.", "surface": "bare monoclinic HfO₂(001).", "molecules": ["HF, hydrogen fluoride"], "series": [{"series": "A molecule parts over two of the surface's atoms (the proton's relay: none; the surface: bare monoclinic HfO₂(001); the atoms to which its halves are drawn: Hf and O)", "what_changes": "the etchant", "here": "HF"}, {"series": "A molecule parts over two of the surface's atoms (the etchant: HF; the proton's relay: none; the atoms to which its halves are drawn: a cation and O)", "what_changes": "the surface and its site", "here": "bare monoclinic HfO₂(001); Hf and O"}, {"series": "A molecule parts over two of the surface's atoms (the etchant: HF; the proton's relay: none; the surface: bare monoclinic HfO₂(001); the atoms to which its halves are drawn: Hf and O; the earlier steps' gas: HF)", "what_changes": "the number of earlier steps on that atom", "here": "0"}], "method": {"slab": "The slab was cut from the bulk crystal, with 4 trilayers, of which the lowest is held. Its back is bare and relaxed. For this record DFT relaxed all but the 24 held atoms of the slab's 96 (Hf₃₂O₆₄), in a periodic cell of 10.18 by 10.37 Å at 90° (1.06 nm²) that is 25 Å high.", "dft": "Plane-wave PAW DFT, with a cutoff of 570 eV (around which the plane waves fade out), the Γ point alone, Gaussian smearing of 0.01 eV and a dipole correction. Each gas is one molecule in a box, at the same cutoff. Structures were converged on r²SCAN+rVV10's own forces, to 0.03 eV/Å unless a doubt says otherwise, by our optimiser, in which a learned potential only chooses the next point. Each energy is then a single point with a search for lower electronic states, magnetic ones included. The values in HSE06-D3(BJ), rev-vdW-DF2, RPBE and ωB97M-V are such single points on r²SCAN+rVV10's structures, and not those methods' own minima or saddles. RPBE has no dispersion term, so can put a state that dispersion binds, as it does a large adsorbed molecule, far too high.", "search": "Paths were searched with the potential PET-MAD (PET-MAD-S 1.6, learned from r²SCAN without spin), with D3(BJ) added. From 9 choices of reacting atoms it relaxed 80 poses with the bonds half made, tried to climb from 16 of them to saddles, and drove the bonds from 10 other starts, and found 10 paths, repeats included. The choices were of these sorts: over two bonded atoms; over two atoms that aren't bonded. One of the lowest paths was then tried in DFT. A lower path, or another reaction altogether, may exist. Any barrier between the gas and the path's start wasn't searched for in DFT. Beside those counts, a second search from 39 new starts, with another learned potential, offered DFT no further path.", "zero_point_terms": "They are harmonic, from the vibrations of 12 atoms at and around the reacting bonds, with all the others held."}, "known_errors": ["This sort of step hasn't been checked against measurements. Where 17 saddles from the same search were set against experiments, mostly for small molecules on silicon and metals, r²SCAN+rVV10's energy from the gas was off by 0.38 eV on average (70% of their mean size), and too low in 16.", "In a random 44 steps with a whole barrier, a harder search from another seed moved that by a mean 0.04 eV (3%), and lowered no highest saddle by over 0.05 eV, but in two it found only a barrier 0.3 or 0.5 eV (5 or 48%) higher. Of eight with a partial or stray path, it lowered one by 1.05 eV (75% of those barriers' mean). Of 11 with no barrier, it gave a saddle in one. ", "Energies are electronic ones, extrapolated to no smearing, with no zero-point, thermal or entropy terms and no spin–orbit coupling. They hold for this slab and coverage, and the slab's size wasn't varied for this case."], "reacting_bonds": {"mechanism_searched": "The molecule's F is drawn towards Hf, but may end elsewhere. Its H is drawn towards O, but may end elsewhere.", "site_and_mechanism": "over two atoms that aren't bonded", "bonds_to_break": ["F97–H98"], "pairs_that_the_search_drew_together": ["Hf81–F97", "O90–H98"]}, "outcome": "No barrier was found along this path. DFT followed it downhill to the reacted state. It starts 0.26 eV below the reactants apart, with the gas's nearest atom 2.4 Å from one of the surface's.", "values": [{"quantity": "barrier from the path's start to its end", "definition": "No saddle was found, in r²SCAN+rVV10. The other methods didn't test that.", "eV": {"r²SCAN+rVV10": 0.0}}, {"quantity": "reaction energy", "definition": "The energy of the path's end less that of the reactants apart. It's negative where the step releases energy. The product is the minimum in which this path ends, and may not be the lowest.", "eV": {"r²SCAN+rVV10": -1.87, "HSE06-D3(BJ)": -1.7, "rev-vdW-DF2": -1.61, "RPBE": -1.23, "ωB97M-V": -1.94}, "agreement": "The slab's 4 methods with dispersion agree on the sign, and span 0.33 eV, or 18% of r²SCAN+rVV10's value. RPBE, without dispersion, has the same sign as r²SCAN+rVV10.", "zero_point_term_to_add_eV": {"r²SCAN+rVV10": 0.1}}, {"quantity": "reaction energy to the lowest product found", "definition": "The energy of the same bond's splitting, to the lowest product of a separate search over sites and conformers, which a learned potential proposed and DFT relaxed. No path to that product was calculated. This case's series take this value. Its route or site: over two bonded atoms. In it Hf85 is bonded to O93, F97, O77, O74 and O69; O92 is bonded to H98, Hf84 and Hf87; F97 is bonded to Hf85; H98 is bonded to O92. The lowest product also has Hf87–O92 formed, and Hf85–O92 parted, which its energy includes.", "eV": {"r²SCAN+rVV10": -3.18, "HSE06-D3(BJ)": -3.14, "rev-vdW-DF2": -2.82, "RPBE": -2.38, "ωB97M-V": -3.16}, "agreement": "The slab's 4 methods with dispersion agree on the sign, and span 0.36 eV, or 11% of r²SCAN+rVV10's value. RPBE, without dispersion, has the same sign as r²SCAN+rVV10."}], "states": {"about": "All of these are r²SCAN+rVV10's, unless a key names another method. An atom's number is its place in the cell, and a bonded neighbour is any atom within about 1.3 times the sum of the covalent radii, which at a saddle can be a mere contact. Energies count from the surface before the step, with any arriving gas far away. Stiff vibrations are the harmonic ones above 1300 cm⁻¹, of the atoms around the reacting bonds alone. A slab's gap and edges are those of the whole thin slab at its k-points, surface states and underside included, so they aren't the material's own. Where a molecule has no bound empty level, its LUMO is a state of its box. The dipole is the whole cell's, and is positive where its positive end is on top.", "in_order": [{"state": "the surface before the step", "is": "a minimum", "bonded_neighbours_Å": {"Hf81": "O89 1.99, O79 2.01, O93 2.05, O73 2.11, O65 2.19, O69 2.52", "O90": "Hf82 1.99, Hf87 2.08"}, "bader_charges_e": {"Hf81": 2.67, "O90": -1.32}, "gap_eV": {"r²SCAN+rVV10": 4.24, "HSE06-D3(BJ)": 5.33}, "band_edges_from_the_vacuum_eV": {"r²SCAN+rVV10": {"highest_filled": -7.39, "lowest_empty": -3.15}, "HSE06-D3(BJ)": {"highest_filled": -8.09, "lowest_empty": -2.75}}, "dipole_e_Å": 0.0}, {"state": "the arriving gas", "is": "a molecule of HF", "lengths_Å": {"F97–H98": 0.92}, "stiff_vibrations_per_cm": [4095], "bonded_neighbours_Å": {"F97": "H98 0.92", "H98": "F97 0.92"}, "bader_charges_e": {"F97": -0.72, "H98": 0.72}, "homo_lumo_gap_eV": {"r²SCAN+rVV10": 9.73, "HSE06-D3(BJ)": 10.74}}, {"state": "the path's start", "is": "no minimum, but the point from which DFT's free relaxation began, as the potential's search placed it", "energy_eV": -0.26, "lengths_Å": {"F97–H98": 0.93, "Hf81–F97": 4.4, "O90–H98": 2.96}}, {"state": "the path's end", "is": "a minimum", "energy_eV": -1.87, "lengths_Å": {"F97–H98": 1.99, "Hf81–F97": 2.21, "O90–H98": 2.99}, "stiff_vibrations_per_cm": [3741], "bonded_neighbours_Å": {"Hf81": "O89 1.94, O79 2.04, O73 2.14, O65 2.14, O93 2.39, O69 2.71, F97 2.21", "O90": "Hf82 1.98, Hf87 2.08", "F97": "Hf87 2.16, Hf81 2.21", "H98": "O93 0.97"}, "bader_charges_e": {"Hf81": 2.71, "O90": -1.33, "F97": -0.79, "H98": 0.62, "sum over the atoms from the gas": -0.17}, "gap_eV": {"r²SCAN+rVV10": 4.26, "HSE06-D3(BJ)": 5.36}, "dipole_e_Å": 0.13, "other_bonds_since_the_reactants": "Hf87–F97 and O93–H98 formed, and O71–Hf87 parted"}]}, "structures": {"about": "Positions in Å of the reacting groups and the atoms that hold them, with the vacuum along +z. The minima and saddles are r²SCAN+rVV10's. The slab is periodic in its plane, so two bonded atoms may be printed a cell apart.", "the path's start": "O65 0.81 3.57 12.96; O69 2.84 1.21 13.36; O73 3.14 3.86 13.96; O79 0.13 1.51 14.28; Hf81 1.58 2.77 14.85; Hf82 1.59 7.95 14.84; Hf87 -1.12 0.22 15.07; O89 0.40 4.13 15.68; O90 0.42 -1.04 15.67; O93 2.68 1.42 15.98; F97 0.77 0.46 18.50; H98 1.46 0.60 17.90", "the path's end": "O65 0.77 3.60 13.04; O69 2.91 1.10 13.39; O73 3.10 3.75 14.08; O79 0.15 1.39 14.05; Hf81 1.40 2.76 14.90; Hf82 1.75 7.80 14.84; Hf87 -0.79 0.22 15.30; O89 0.32 4.18 15.68; O90 0.68 -1.18 15.76; O93 2.93 1.35 16.06; F97 0.46 1.53 16.48; H98 2.37 1.06 16.80"}, "run_times": ["search for the step's paths with the learned potential PET-MAD and D3(BJ) (98 atoms): 887 s on 16 vCPUs (AMD EPYC).", "starts for a second search with the learned potential PET-MAD and D3(BJ) (98 atoms): 385 s on 8 vCPUs (AMD EPYC).", "searches for saddles and their ends with a learned potential, and not DFT (98 atoms): 6 s on one shared H100.", "r²SCAN+rVV10 relaxation, with the learned potential PET-MAD choosing the steps, 2 runs (96 to 98 atoms): 70 to 149 s each on 16 vCPUs (AMD EPYC, Intel Xeon).", "r²SCAN+rVV10 single point, with a search for lower electronic states, 4 runs (96 to 98 atoms): 109 to 240 s each on 16 vCPUs (AMD EPYC, Intel Xeon).", "r²SCAN+rVV10 relaxation of a molecule in the DFT code, with the learned potential PET-MAD choosing the steps (2 atoms): 11 s on 8 vCPUs (AMD EPYC).", "r²SCAN+rVV10 single point of a molecule in the DFT code, with a search for lower electronic states (2 atoms): 17 s on 8 vCPUs (AMD EPYC).", "r²SCAN+rVV10 search for saddles and their ends in the DFT code, with the learned potential PET-MAD choosing the steps (98 atoms): 283 s on 16 vCPUs (AMD EPYC).", "search for the lowest product with the learned potential PET-MAD and D3(BJ) (98 atoms): 378 s on 16 vCPUs (AMD EPYC).", "rev-vdW-DF2 single point, with a search for lower electronic states, 3 runs (96 to 98 atoms): 56 to 65 s each on 16 vCPUs (AMD EPYC, Intel Xeon).", "RPBE single point, with a search for lower electronic states, 3 runs (96 to 98 atoms): 40 to 49 s each on 16 vCPUs (Intel Xeon).", "HSE06-D3(BJ) single point, with a search for lower electronic states (98 atoms): 414 s on 16 vCPUs (Intel Xeon).", "ωB97M-V single point, with a search for lower electronic states (98 atoms): 1,781 s on 16 vCPUs (Intel Xeon).", "rev-vdW-DF2 single point of a molecule in the DFT code, with a search for lower electronic states (2 atoms): 9 s on 8 vCPUs (AMD EPYC).", "RPBE single point of a molecule in the DFT code, with a search for lower electronic states (2 atoms): 6 s on 8 vCPUs (AMD EPYC).", "HSE06-D3(BJ) single point of a molecule in the DFT code, with a search for lower electronic states (2 atoms): 12 s on 8 vCPUs (AMD EPYC).", "ωB97M-V single point of a molecule in the DFT code, with a search for lower electronic states (2 atoms): 30 s on 8 vCPUs (AMD EPYC).", "HSE06-D3(BJ) single point, with a search for lower electronic states, 2 runs (96 to 98 atoms): 19 to 21 s each on one H200.", "ωB97M-V single point, with a search for lower electronic states, 2 runs (96 to 98 atoms): 39 to 40 s each on one H200.", "r²SCAN+rVV10 force constants by finite differences in the DFT code, 2 runs (96 to 98 atoms): 660 to 1,014 s each on 16 vCPUs (AMD EPYC, Intel Xeon).", "r²SCAN+rVV10 force constants by finite differences in the DFT code (2 atoms): 25 s on 8 vCPUs (AMD EPYC)."]}